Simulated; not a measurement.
{"formula": "TlBaI3", "space_group": "R-3", "property": "electric field gradients and quadrupole couplings", "method": {"name": "r²SCAN+rVV10", "program": "dft", "known_error": "In our tests on 74 crystals, 83 quadrupole couplings of various elements lay typically 10% from the measured ones, and within 25% four times in five, though small ones can be far off."}, "notes": ["The gradients are for atoms at rest. Vzz is the tensor's principal value of largest size. A coupling is the size of eQVzz/h, for the isotope's tabulated quadrupole moment Q (Stone, IAEA, INDC(NDS)-0833, 2021).", "Spin–orbit coupling is left out, which can move the gradients at and beside Tl and I. In our tests it moved some heavy elements' by next to nothing, and Bi's in Bi₂Se₃ by over half.", "We haven't compared a gradient at Tl with measurement, so the known error doesn't cover it.", "The remaining notes are on the crystal's structure and ground state.", "Without spin–orbit coupling, the gap in r²SCAN+rVV10 of a halide of Tl or Pb is typically about 10% too narrow.", "With spin–orbit coupling a gap in r²SCAN+rVV10 is usually too narrow, so it needn't be nearer the real one than the gap without."], "caution": "The crystal's structure or ground state is in some doubt; see the notes after the results.", "structure": {"cell": {"a": 8.89, "c": 21.934}, "sites": [["Tl", "6c", 0, 0, 0.1389], ["Ba", "6c", 0, 0, 0.3499], ["I", "18f", 0.0194, 0.302, 0.246]], "relaxed_in": "r²SCAN+rVV10", "starting_structure": "a calculated one, made by putting other elements into a structure from the Materials Project or the Crystallography Open Database and relaxing it with the learned potential PET-OMat"}, "values": {"sites": {"Tl": {"Vzz_1e21_V_per_m2": 3.89, "asymmetry": 0.0}, "Ba": {"Vzz_1e21_V_per_m2": 1.53, "asymmetry": 0.0, "isotope": "137Ba", "quadrupole_coupling_size_MHz": 8.71, "highest_NQR_line_MHz": 4.36}, "I": {"Vzz_1e21_V_per_m2": -6.36, "asymmetry": 0.32, "Vzz_axis": "at 76° to its shortest bond (to Ba)", "isotope": "127I", "quadrupole_coupling_size_MHz": 106, "highest_NQR_line_MHz": 31.1}}}, "ground_state": {"method": "r²SCAN+rVV10", "program": "dft", "energy_above_hull_meV_per_atom": 87, "magnetic_order": "none"}, "notes_on_the_results": {"notes": ["By Löwdin's projections, I's p orbital along the axis of Vzz holds 1.84 electrons, and the two across it 1.76 each on average. These counts move charge from anions to cations, so they compare only between sites with like neighbours, and to about 0.03 electron. In our tests an imbalance of under 0.2 electron followed the gradient poorly.", "The remaining notes are on the crystal's structure and ground state.", "Another structure of this formula, one built by analogy with a form of KBaI₃, in space group Pnma, lies 71 meV per atom below the crystal."]}, "run_times": {"this_property": ["r²SCAN+rVV10 single point with electric field gradients (10 atoms, 98 k-points): 37 s on 4 vCPUs (Intel Xeon).", "r²SCAN+rVV10 single point (10 atoms, 98 k-points): 49 s on 4 vCPUs (Intel Xeon).", "Together these used 5.7 vCPU-minutes."]}}